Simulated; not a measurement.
{"defect": "C in place of Si", "place": "2.0 Å into the amorphous Si₃N₄ from interface 1, Si₃N₄ under SiO₂", "stack": "SiO₂ on Si₃N₄", "series": ["C on the Si site of amorphous Si₃N₄ in a stack of SiO₂ on Si₃N₄, by its depth at interface 1, Si₃N₄ under SiO₂"], "model": "The clean cell has 264 atoms and is 11.3 × 11.3 Å in the plane. It repeats 14 Å of amorphous Si₃N₄ and 12 Å of amorphous SiO₂, with no vacuum. The two glasses are one small, fully bonded network, of about 2.8 g/cm³ in the nitride and 2.3 in the oxide. 7% of the nitride's atoms are H, which its band edges and permittivity leave out. The cell is one of 48 networks that were annealed by switching bonds under a model of springs, with 11 H atoms on chosen sorts of site. The learned potential PET-MAD relaxed the lowest, and r²SCAN chose among eight for a low energy, a clean gap and a usual density. The cell was aged until 47 anneals and pushes with PET-MAD proposed nothing that r²SCAN put 0.01 eV lower. r²SCAN then relaxed its atoms and its period. A real interface has many local structures, and this is only one.", "method": "Plane-wave PAW DFT in our DFT code, with waves that fade out about a cutoff of 510 eV and end at 561, the one k-point (¼, ¼, ¼) and 0.01 eV of Gaussian smearing. The meta-GGA r²SCAN and the screened hybrid HSE06 each relaxed all the atoms, at a fixed lattice. The learned potential PET-MAD, which knows no charge, relaxed 46 starts near this site and proposed 15 forms. Rough neutral single points, and then the relaxed states' orbitals, suggested which charges could be stable with the Fermi level between about -0.2 and 4.7 eV on HSE06's scale below. No charge past ±4 was tried, nor past ±2 in a cell that differs from the clean one only by an O atom or an added H. r²SCAN relaxed the likeliest forms, and some that were built by rule, with the charge +4, +3, +2, +1, 0, −1, −2, −3 or −4. In each charge that it held, it also relaxed any new form among the lowest two that another learned potential found from those forms and 32 or more distortions. That search had two rounds, whose starts and forms are counted together, repeats included. The second had more and other distortions, and handed up to twice as many forms to r²SCAN. HSE06 relaxed the lowest of them and further starts, with the charge +2, +1, 0, −1, −2, −3 or −4. Each charge's lowest state was then solved again, in every functional, with a free spin and a search for lower electronic states. A charge counts only if it stays at the defect. Its periodic images are removed by this study's own solution of Komsa and Pasquarello's model, with a Gaussian charge and a fitted dipole between layers of calculated permittivity, lined up at the far atoms. As a check, HSE06 relaxed each state again in a cell of twice the area, without that search. A layer's band edges are calculated apart, in the same functional on a k-mesh, and lined up by the potential at its inner atoms. They are the bulk material's, and lack a thin layer's confinement, though a monolayer's are those of the lone sheet. A crystal's have r²SCAN's shift from spin–orbit coupling, which nothing else has, and a glass's lie in the tails of its bands. No energy has vibrations or temperature.", "known_errors": "Against 10 measured levels of dangling bonds at Si and SiC under SiO₂, HSE06 was 0.58 eV off on average (28% of the gap). That failed our check, as it did no better between like cases than predicting no change. On Si its +1/0 levels were on average 0.31 eV too low (28%), and its 0/−1 levels 0.13 eV too high (12%). On SiC those of a C adatom over a second-layer C, which may not be the measured centre, were 2.01 eV too high (62%). Against 46 measured levels of main-group defects in bulk crystals, placed in the middle of such stacks' channels, HSE06 gave a value for 43, and was 0.13 eV off on average (7% of the gap). That missed our marks, but beat predicting no change between like cases. Against 24 measured levels of transition metals placed likewise, HSE06 was 0.18 eV off on average (13% of the gap). That passed our check. Against 9 measured levels in insulators, which are less surely assigned, HSE06 gave a value for 7, and was 0.54 eV off on average (8% of the insulator's calculated gap), mostly too low. That missed our marks, but beat predicting no change between like cases. Against 36 measured valence offsets at insulators, HSE06 was 0.73 eV off on average (36% of their size), mostly too low. That missed our marks, but beat predicting no change between like cases. HSE06's isotropic hyperfine couplings were a median of 22% from 9 measured ones. That missed our marks, but beat predicting no change between like cases. This stack's HSE06 barrier for holes from amorphous Si₃N₄ into amorphous SiO₂, as a mean over its interfaces, is 0.28 eV (11%) under one laboratory's measurement. At the nitride's K centre (a dangling bond on Si with three N behind it), HSE06 had the neutral's spin on that Si, as measured, at 6 of 6 sites, and the measured negative U at 2 of 6 sites (with no value at 1). The mean of its two levels was 1.22 eV too low (27% of the gap). This is no independent check. A 4×4 k-mesh moved r²SCAN's formation energies of seven defects by up to 0.03 eV (about 1%) in a stack on Si that is 12 Å wide, and a Si vacancy's by 0.18 eV (about 5%) in one of 11 Å. The search for forms had one round unless the method says two, and it can miss a lower one, above all in a glass. After one round, a harder search put some charge over 0.1 eV lower in r²SCAN in 18 of 70 random defects, by 0.55 eV on average (19% of those formation energies) and up to 1.3. After two, a third round did so in 8 of 50 others, by 0.47 eV on average (23% of those formation energies) and up to 1.0. A state with fewer than two unpaired electrons had our DFT code's light search for lower electronic states, and its standard one lowered none of 180 such states. In 139 defects, VASP's r²SCAN levels on the same structures differed by 0.02 eV on average (0.8% of the first layer's HSE06 gap).", "notes": ["A cell of twice the area moves HSE06's energy of charge −2 by +0.27 eV, so the values aren't converged to better than that.", "In a cell of twice the area, charge −3 didn't stay at the defect or gave no result, so it may be bound only by the small cell.", "A level within about 1 eV of an edge of amorphous Si₃N₄ may be that of a carrier which the glass traps by itself, beside the defect."], "conventions": "Edges, levels and orbitals count from each functional's own valence edge of amorphous Si₃N₄, where that layer comes nearest to the defect. A formation energy has the Fermi level there, and exchanges atoms with graphite and Si. A solid element has its r²SCAN structure, a dense k-mesh, and no spin unless it's Cr, Mn, Fe, Co or Ni. Atoms keep their numbers in the clean stack. The near atoms' places count from the defect's centre, with z across the layers. Each is at its periodic image nearest that, so a bond may cross the cell's edge. An IAO charge is an atom's charge in our DFT code's intrinsic atomic orbitals. A distortion includes any shift of whole layers against each other, which so small a cell can exaggerate.", "the_site_in_the_clean_stack_in_HSE06": {"atoms": [{"atom": "Si120", "bonds_angstrom": ["N 1.721", "N 1.737", "N 1.769", "N 1.788"], "bond_angles_degrees": [102.7, 103.5, 105.7, 110.7, 113.0, 121.3], "iao_charge": 1.47}]}, "band_edges_eV": {"HSE06": {"amorphous Si₃N₄": {"valence": 0.0, "conduction": 4.44}, "amorphous SiO₂": {"valence": -2.42, "conduction": 5.05}}, "HISS": {"amorphous Si₃N₄": {"valence": 0.0, "conduction": 5.27}, "amorphous SiO₂": {"valence": -2.64, "conduction": 5.9}}, "TASK": {"amorphous Si₃N₄": {"valence": 0.0, "conduction": 4.51}, "amorphous SiO₂": {"valence": -2.35, "conduction": 6.15}}, "r²SCAN": {"amorphous Si₃N₄": {"valence": 0.0, "conduction": 3.55}, "amorphous SiO₂": {"valence": -2.19, "conduction": 4.18}}}, "lowest held charges as the Fermi level rises through the gap of amorphous Si₃N₄": {"HSE06": ["+1", "0", "−1", "−2 (with carriers in a trap beside the site)", "−3 (with carriers in a trap beside the site)"], "HISS": ["+1", "0", "−1", "−2 (with carriers in a trap beside the site)", "−3 (with carriers in a trap beside the site)"], "TASK": ["+1", "0", "−1", "−2 (with carriers in a trap beside the site)", "−3 (with carriers in a trap beside the site)"], "r²SCAN": ["+1", "0", "−1", "−2 (with carriers in a trap beside the site)", "−3 (with carriers in a trap beside the site)"]}, "U = E(q+1) + E(q−1) − 2E(q), in eV, by q": {"0": {"HSE06": 2.34, "HISS": 2.23, "TASK": 2.65, "r²SCAN": 2.25}}, "to_add_to_HSE06's_formation_energies_eV": {"with Si from amorphous Si₃N₄ that is in equilibrium with the element N": -2.1}, "HSE06's levels beyond that range, without the electronic search, eV": {"+2/+1": -1.26}, "charges_tried_and_not_held": {"HSE06": {"−4": "the charge or a change of bonds went elsewhere in the stack"}, "r²SCAN": {"+4": "a hole lay in the stack's own filled states, wholly or in part", "+3": "a hole lay in the stack's own filled states, wholly or in part", "+2": "a hole lay in the stack's own filled states, wholly or in part", "−4": "the charge or a change of bonds went elsewhere in the stack"}}, "agreement_of_the_functionals": {"formation_energies_of_one_sign": "5 of 5"}, "run_times": ["r²SCAN relaxation in our DFT code (264 atoms): 37 s on 16 vCPUs (AMD EPYC).", "search of the defect's forms with the learned potential PET-MAD, 2 runs (264 atoms): 336 to 484 s each on 16 vCPUs (AMD EPYC).", "r²SCAN single point with a search for lower states in our DFT code (264 atoms): 89 s on 16 vCPUs (AMD EPYC).", "r²SCAN rough single points on the proposed forms in our DFT code, 3 runs (264 atoms): 74 to 104 s each on 16 vCPUs (AMD EPYC 9755).", "r²SCAN relaxation in our DFT code, 27 runs (264 atoms): 11 to 33 s each on one H100.", "relaxations with a learned potential, and not DFT, 10 runs (264 atoms): 6 to 15 s each on one shared H100.", "r²SCAN single point with a search for lower states in our DFT code, 5 runs (264 atoms): 12 to 19 s each on one H100.", "HSE06 relaxation in our DFT code (264 atoms): 22 s on one H200.", "HSE06 single point with a search for lower states in our DFT code (264 atoms): 29 s on one H200.", "HSE06 relaxation in our DFT code, 12 runs (264 to 528 atoms): 16 to 104 s each on one H100.", "HSE06 single point with a search for lower states in our DFT code, 11 runs (264 atoms): 30 to 97 s each on one H100.", "HISS single point with a search for lower states in our DFT code, 5 runs (264 atoms): 44 to 65 s each on one H100.", "HISS single point with a search for lower states in our DFT code (264 atoms): 62 s on one H200.", "TASK single point with a search for lower states in our DFT code, 5 runs (264 atoms): 11 to 16 s each on one H100.", "TASK single point with a search for lower states in our DFT code (264 atoms): 92 s on 16 vCPUs (AMD EPYC).", "HSE06 relaxation in our DFT code (528 atoms): 490 s on 60 vCPUs (Intel Xeon)."]}